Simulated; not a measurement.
{"formula": "FeSnWO6", "space_group": "C2/c", "property": "refractive index and optical absorption", "method": {"name": "r²SCAN+U by independent particles, moved to HSE06's gap, without excitons, local fields, phonons or spin–orbit coupling", "program": "dft", "known_error": "We have no test on magnets, and in our tests on 54 other crystals with direct gaps over 1.2 eV, it missed the refractive index measured below the gap by 3% on average."}, "notes": ["In a magnet one shift for all transitions is crude, and those within an ion's own shell, which colour many such crystals, are missing. If p, d or f levels of W form a band edge, spin–orbit coupling mixes them, which can brighten a weak or forbidden transition, though not one that parity forbids, and can shrink the spread between polarisations.", "The onsets share the error of HSE06's gap. In our tests on 44 magnetic insulators of 3d metals, HSE06 missed the measured gap, mostly an edge of absorption, by 0.7 eV on average, and was usually too wide.", "The remaining notes are on the crystal's structure and ground state.", "In our tests on oxides, the gap in r²SCAN with a U missed measured ones by 0.5 eV on average, and was about as often too wide as too narrow.", "r²SCAN+U can choose the wrong magnetic order, or give one to a crystal that really has none.", "With a U, an order of the d orbitals can distort a crystal far more than it really does."], "caution": "Some of these results are doubtful; see the notes after them.", "structure": {"cell": {"a": 5.09, "b": 8.788, "c": 9.071, "beta": 91.11}, "sites": [["Fe", "4e", 0, 0.3461, 0.25], ["Sn", "4a", 0, 0, 0], ["W", "4e", 0, 0.6638, 0.25], ["O", "8f", 0.1512, 0.1718, 0.6342], ["O", "8f", 0.1669, 0.4813, 0.6249], ["O", "8f", 0.19, 0.1614, 0.1294]], "relaxed_in": "r²SCAN+U (U = 2.5 eV on Fe and 3 eV on W)", "starting_structure": "a calculated one from the Alexandria database"}, "values": {"refractive_index_at_long_wavelengths": 2.35, "electronic_permittivity": 5.51, "refractive_index_at_589_nm": 2.61, "refractive_index_at_589_nm_by_polarisation": {"along c": 2.46, "perpendicular to the bc plane": 2.47, "along b": 2.89}, "birefringence_at_long_wavelengths": 0.189, "birefringence_at_589_nm": 0.439, "abbe_number": null, "onset_of_direct_absorption_at_1_per_μm_eV": 1.96, "onset_above_band_gap_eV": 0.09, "onset_of_direct_absorption_at_10_per_μm_eV": 2.57, "direct_absorption_at_589_nm_per_μm": 2.5, "efficiency_of_an_ideal_solar_cell_0.5_μm_thick_by_direct_absorption_percent": 22.2}, "ground_state": {"method": "r²SCAN+U", "program": "dft", "energy_above_hull_meV_per_atom": 100, "magnetic_order": "antiferromagnetic"}, "notes_on_the_results": {"notes": ["Every transition is moved up by 0.38 eV, which makes the least direct gap 1.91 eV, as in HSE06. The band gap in HSE06 is 1.87 eV, and without phonons nothing is absorbed between the two.", "The transition across r²SCAN+U's least direct gap is weak: its Kane energy 2|p|²/m is 0.06 eV, as a mean over polarisations. No transition at that point up to 3.0 eV higher has a mean Kane energy of 1 eV.", "Some polarisation reaches 1 per μm at 1.92 eV, and at 2.51 eV all of them do, a spread of 0.59 eV. The first polarisation lies along b and the last nearly perpendicular to the bc plane, 90° apart.", "Up to 9 eV, the mean ε₂, smoothed by 0.1 eV, has peaks of 2.6 at 2.7 eV and 6.0 at 5.3 eV.", "Light of 589 nm lies above the direct gap, so the index there is the real part of a complex one, which we haven't tested and which can change fast with the wavelength. The mean index rises by 0.2242 from 656 to 486 nm, for an Abbe number of 7.2, which doesn't count, since the crystal absorbs at or near those wavelengths.", "Sunlight (AM1.5G) offers 17.9 mA/cm² above the band gap of 1.87 eV, of which a film 500 nm thick on a mirror, with no reflection at its front, absorbs 15.4. With only the radiative loss of a perfect absorber with that gap, a film's efficiency would be 22.2%.", "The remaining notes are on the crystal's structure and ground state.", "The crystal's relaxation began in space group P-31c with 18 atoms in the primitive cell, and didn't keep that symmetry."]}, "run_times": {"this_property": ["HSE06 single point with band energies, 2 runs (36 atoms, 16 k-points, bands at 7 k-points, spin-polarised): 81 s to 1.7 min each on 16 vCPUs (AMD EPYC).", "PBEsol+U single point, 2 runs (36 atoms, 12 k-points, spin-polarised): 17 s each on 4 vCPUs (AMD EPYC).", "PBEsol+U search for the lowest filling of the orbitals (36 atoms, 12 k-points, spin-polarised, light settings): 1.8 min on 4 vCPUs (AMD EPYC).", "r²SCAN+U single point with independent-particle optics (36 atoms, 90 k-points, 45-point k-mesh for the optics, 294 bands, k·p interpolation between the k-points, spin-polarised): 1.8 min on 16 vCPUs (Intel Xeon).", "r²SCAN+U single point with independent-particle optics (36 atoms, 90 k-points, 1 k-point for the optics, 89 empty bands, spin-polarised): 88 s on 16 vCPUs (AMD EPYC).", "Together these used 1.8 vCPU-hours."]}}